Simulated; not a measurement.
{"formula": "Ca2Pt7InP3", "space_group": "I-4m2", "property": "plasma frequency and Fermi velocity", "method": {"name": "r²SCAN", "program": "The DFT code and BoltzTraP2 26.3.1", "known_error": "In our tests on 28 metals, its plasma frequencies missed the measured ones by 13% in the median and were mostly too high, most of all in the magnets Fe and FeSn, at 1.7 and 2.6 times the measured."}, "notes": ["BoltzTraP2 interpolated the bands from 106 irreducible k-points. The sums over the Fermi surface are at 300 K, without spin–orbit coupling. The plasma frequency is Drude's, unscreened. All electrons are taken to have one mean free path λ, which isn't calculated. Correlations that make electrons heavier are left out."], "structure": {"cell": {"a": 4.045, "c": 27.257}, "sites": [["Ca", "4e", 0, 0, 0.3322], ["Pt", "2a", 0, 0, 0], ["Pt", "4e", 0, 0, 0.2077], ["Pt", "4f", 0, 0.5, 0.0757], ["Pt", "4f", 0, 0.5, 0.5774], ["In", "2b", 0, 0, 0.5], ["P", "2c", 0, 0.5, 0.25], ["P", "4e", 0, 0, 0.1241]], "relaxed_in": "r²SCAN", "starting_structure": "a calculated one, made by putting other elements into a structure from the Materials Project or the Crystallography Open Database and relaxing it with the learned potential PET-OMat"}, "values": {"plasma_frequency_eV": 2.52, "rms_fermi_velocity_1e5_m_per_s": 3.69, "resistivity_times_mean_free_path_1e-16_ohm_m2": 30.1, "lowest_plasma_frequency_eV": 1.04, "highest_plasma_frequency_eV": 3.0, "resistivity_times_mean_free_path_along_best_axis_1e-16_ohm_m2": 21.4, "resistivity_times_mean_free_path_along_worst_axis_1e-16_ohm_m2": 161}, "ground_state": {"method": "r²SCAN", "program": "dft", "energy_above_hull_meV_per_atom": 0, "magnetic_order": "none"}, "notes_on_the_results": {"notes": ["The plasma frequency is 3.00 eV in the ab plane and 1.04 along c, with a root mean square of 2.52. On their own k-mesh, these sums have 0.31 states per eV and atom at the Fermi level.", "The resistivity times λ is 21.4 × 10⁻¹⁶ Ω m² in the ab plane and 161 along c, with a harmonic mean of 30.1."]}, "run_times": {"this_property": ["r²SCAN single point with band energies (13 atoms, 200 k-points, bands at 45 k-points): 29 s on 4 vCPUs (AMD EPYC).", "r²SCAN single point with band energies, 2 runs (13 atoms, 200 k-points): 19 s (bands at 106 k-points) and 39 s (bands at 320 k-points) on 16 vCPUs (AMD EPYC).", "BoltzTraP2, band interpolation and Boltzmann transport, 2 runs (13 atoms): 4 s (8 bands, 45 irreducible k-points) and 5 s (9 bands, 106 irreducible k-points) on 4 vCPUs (AMD EPYC).", "Together these used 18 vCPU-minutes."]}}